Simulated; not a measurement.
{"series": "CH2C(C)CH2* → CH2CC* + CH2*, on the clean faces of conductors", "what_changes": "the face", "about": "These values are gathered from the members' own records, and the series may have further members that aren't given here. A pair of members is compared in the methods that have both. The methods disagree on it if two put it in opposite orders, each by more than any stated margin, and it's otherwise too close to tell if one is within that margin. Signs are counted likewise. A percentage is null where the mean size is within the margin. Agreement between methods doesn't show that they're right.", "quantities": [{"quantity": "the reaction's energy, in eV", "methods_and_checks": ["Plane-wave PAW DFT. rev-vdW-DF2 made the structures and vibrations, from starts that learned potentials proposed, and r²SCAN+rVV10, optB88-vdW and RPBE are single points on those structures. optB88-vdW is close kin to rev-vdW-DF2, so their agreement shows little, and RPBE has no dispersion, so it binds large fragments too weakly. A star marks what is adsorbed. Each fragment is alone in its cell on a clean face, where a film that grows is crowded and rough. Energies are electronic, with no zero-point energy unless they say so. Against 9 binding energies of H, O and small molecules on Ru, Rh and Ir, derived from measurements, the mean absolute error was 0.33 eV (29% of the mean size) in rev-vdW-DF2, 0.49 (43%) in r²SCAN+rVV10, 0.33 (29%) in optB88-vdW and 0.29 (25%) in RPBE. In rev-vdW-DF2, all of them were too strong. RPBE's error is mostly that of NH₃ and two alkanes, which it binds too weakly or not at all. In rev-vdW-DF2, 7 differences between them of over 0.2 eV (0.61 on average) were 25% off, and 100% had the right sign. So rev-vdW-DF2 missed our pass mark (0.2 eV and 25%, with differences under 50% off and 85% right in sign). Trends between faces are barely tested. No measured case had a halogen, a precursor or a large ligand, or was on Mo or a compound."], "members": [{"member": "Al₃Ta(110)", "rev-vdW-DF2": 0.59, "r²SCAN+rVV10": 0.55, "optB88-vdW": 0.56, "RPBE": 0.49}, {"member": "NiAl(100)", "rev-vdW-DF2": 0.16, "r²SCAN+rVV10": 0.14, "optB88-vdW": 0.09, "RPBE": 0.15}, {"member": "Ni₂Al₃(10-11)", "rev-vdW-DF2": 0.29, "r²SCAN+rVV10": 0.34, "optB88-vdW": 0.19, "RPBE": 0.22}, {"member": "Ru(10-11)", "rev-vdW-DF2": -0.06, "r²SCAN+rVV10": -0.15, "optB88-vdW": 0.02, "RPBE": -0.01}, {"member": "RuAl(100)", "rev-vdW-DF2": 1.13, "r²SCAN+rVV10": 1.35, "optB88-vdW": 1.05, "RPBE": 1.05}, {"member": "β-Mo₂N(001)", "note": "CH2CC* had the program's warning on its electronic state: density in vacuum.", "rev-vdW-DF2": 0.3, "r²SCAN+rVV10": 0.28, "optB88-vdW": 0.38, "RPBE": 0.46}, {"member": "ε-TaN(10-11)", "rev-vdW-DF2": -0.78, "r²SCAN+rVV10": -0.82, "optB88-vdW": -0.78, "RPBE": -0.74}, {"member": "θ-CuAl₂(001)", "note": "CH2C(C)CH2* moves an atom of the slab by 0.76 Å, so it doesn't simply lie on the face as that was cut. CH2CC* moves an atom of the slab by 0.77 Å, so it doesn't simply lie on the face as that was cut.", "rev-vdW-DF2": 0.15, "r²SCAN+rVV10": 0.02, "optB88-vdW": 0.06, "RPBE": 0.14}], "agreement": {"margin": 0.05, "all methods but RPBE": {"on_each_member's_sign": {"agree": 6, "disagree": 0, "too_close_to_tell": 2}, "on_each_pair's_order": {"agree": 25, "disagree": 1, "too_close_to_tell": 2}}, "all methods": {"on_each_member's_sign": {"agree": 6, "disagree": 0, "too_close_to_tell": 2}, "on_each_pair's_order": {"agree": 24, "disagree": 1, "too_close_to_tell": 3}}, "r²SCAN+rVV10 against rev-vdW-DF2": {"on_each_member's_sign": {"agree": 7, "disagree": 0, "too_close_to_tell": 1}, "on_each_pair's_order": {"agree": 26, "disagree": 0, "too_close_to_tell": 2}, "mean_difference": -0.00875, "mean_absolute_difference_as_percent_of_the_mean_size": 17.6, "mean_absolute_difference_in_changes_between_members_as_percent_of_their_mean_size": 18.8}, "optB88-vdW against rev-vdW-DF2": {"on_each_member's_sign": {"agree": 7, "disagree": 0, "too_close_to_tell": 1}, "on_each_pair's_order": {"agree": 25, "disagree": 0, "too_close_to_tell": 3}, "mean_difference": -0.0262, "mean_absolute_difference_as_percent_of_the_mean_size": 15.3, "mean_absolute_difference_in_changes_between_members_as_percent_of_their_mean_size": 13.9}, "RPBE against rev-vdW-DF2": {"on_each_member's_sign": {"agree": 7, "disagree": 0, "too_close_to_tell": 1}, "on_each_pair's_order": {"agree": 25, "disagree": 0, "too_close_to_tell": 3}, "mean_difference": -0.0025, "mean_absolute_difference_as_percent_of_the_mean_size": 15.0, "mean_absolute_difference_in_changes_between_members_as_percent_of_their_mean_size": 16.3}}}, {"quantity": "the barrier, as the rise from the reactants to the highest of them, the top and the products, in eV", "methods_and_checks": ["Plane-wave PAW DFT. rev-vdW-DF2 made the structures and vibrations, from starts that learned potentials proposed, and r²SCAN+rVV10, optB88-vdW and RPBE are single points on those structures. optB88-vdW is close kin to rev-vdW-DF2, so their agreement shows little, and RPBE has no dispersion, so it binds large fragments too weakly. A star marks what is adsorbed. Each fragment is alone in its cell on a clean face, where a film that grows is crowded and rough. Energies are electronic, with no zero-point energy unless they say so. Against 15 barriers of small molecules on Ru, Rh, Ir and NiAl, derived from measurements (three are those of functionals that match molecular beams, one of them RPBE), the mean absolute error was 0.41 eV (46% of the mean size) in rev-vdW-DF2, 0.50 (55%) in r²SCAN+rVV10, 0.35 (39%) in optB88-vdW and 0.16 (18%) in RPBE. On average rev-vdW-DF2 put the 7 from the gas 0.56 eV (77%) too low, the 5 splittings on the surface 0.29 eV (31%) too low and the 3 recombinations 0.28 eV (22%) too high. In rev-vdW-DF2, 29 differences between them of over 0.2 eV (0.87 on average) were 58% off, and 86% had the right sign. So rev-vdW-DF2 missed our pass mark (0.2 eV and 25%, with differences under 50% off and 85% right in sign). RPBE met it. Trends between faces are barely tested. No measured case had a halogen, a precursor or a large ligand, or was on Mo or a silicide."], "members": [{"member": "Al₃Ta(110)", "rev-vdW-DF2": 1.46, "r²SCAN+rVV10": 1.49, "optB88-vdW": 1.48}, {"member": "NiAl(100)", "rev-vdW-DF2": 1.85, "r²SCAN+rVV10": 1.98, "optB88-vdW": 1.8, "RPBE": 1.83}, {"member": "Ni₂Al₃(10-11)", "rev-vdW-DF2": 1.56, "r²SCAN+rVV10": 1.65, "optB88-vdW": 1.52, "RPBE": 1.43}, {"member": "Ru(10-11)", "rev-vdW-DF2": 0.74, "r²SCAN+rVV10": 0.76, "optB88-vdW": 0.82, "RPBE": 0.83}, {"member": "RuAl(100)", "rev-vdW-DF2": 2.24, "r²SCAN+rVV10": 2.34, "optB88-vdW": 2.24, "RPBE": 2.25}, {"member": "β-Mo₂N(001)", "note": "CH2CC* had the program's warning on its electronic state: density in vacuum. The top had the program's warning on its electronic state: density in vacuum.", "rev-vdW-DF2": 1.59, "r²SCAN+rVV10": 1.64, "optB88-vdW": 1.58, "RPBE": 1.7}, {"member": "ε-TaN(10-11)", "r²SCAN+rVV10": 1.53, "optB88-vdW": 1.41, "RPBE": 1.43}, {"member": "θ-CuAl₂(001)", "note": "CH2C(C)CH2* moves an atom of the slab by 0.76 Å, so it doesn't simply lie on the face as that was cut. CH2CC* moves an atom of the slab by 0.77 Å, so it doesn't simply lie on the face as that was cut.", "rev-vdW-DF2": 1.64, "r²SCAN+rVV10": 1.69, "optB88-vdW": 1.62, "RPBE": 1.67}]}]}